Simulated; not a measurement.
{"formula": "IrPS", "space_group": "P2_13", "property": "point defect", "of": {"defect": "Cl on S's site"}, "method": {"name": "DD-RSH-CAM supercell at one k-point, with the atoms held where r²SCAN left them after a search in PBEsol, and corrected for its size", "program": "VASP 6.6.1, with our DFT code for the band gap and the permittivities, and pydefect 0.10.1 for the correction", "known_error": "Seventeen donors' levels were 0.19 eV from measured ones on average, but the six deeper than 0.1 eV were 0.4 off and the worst 1.7."}, "notes": ["Charges from +1 to −1 were calculated, in a supercell of 48 atoms whose images lie 9.8 Å apart. There, at one mean-value k-point, away from Γ, VASP relaxed eleven defect structures with PBEsol, and then, with r²SCAN, the best at each charge that the defect held. A relaxation stops, often at its first step in the second functional, once it is predicted to gain under 4 meV more in the first or 8 meV in the second, and that gain is counted. One that runs out of steps may have up to 50 meV left. The size correction (after Kumagai and Oba) uses a static permittivity of 15.6.", "This method has missed carriers that trap themselves on low-spin Co in its oxides, so it may miss one on Ir here, and a level near a band edge may in truth be deeper.", "Only the nearest neighbours are listed, so longer bonds may be left out.", "The remaining notes are on the crystal's structure and ground state.", "The gap in r²SCAN is typically 20 to 30% too narrow, by our tests."], "caution": "Some of these results are doubtful; see the notes after them.", "values": {"host_band_gap_eV": 2.52, "stable_charges": [1, 0], "transition_levels": [{"charges": "+1/0", "above_valence_band_eV": 2.1, "below_conduction_band_eV": 0.42}]}, "structure": {"cell": {"a": 5.667}, "sites": [["Ir", "4a", 0.2562, 0.2562, 0.2562], ["P", "4a", 0.8616, 0.8616, 0.8616], ["S", "4a", 0.64, 0.64, 0.64]], "relaxed_in": "r²SCAN", "starting_structure": "a calculated one from the Materials Project"}, "ground_state": {"method": "r²SCAN", "program": "our DFT code", "energy_above_hull_meV_per_atom": 14, "magnetic_order": "none"}, "notes_on_the_results": {"notes": ["VASP then ran DD-RSH-CAM on three of the defect's structures and on the perfect cell, with the atoms held. Those are the states that were stable in r²SCAN or might become so, and the hybrid hasn't tested any other charge. The valence-band top is the perfect cell's highest level, moved by r²SCAN's step from its k-point to the true top, and the gap of 2.5 eV is DD-RSH-CAM's by our DFT code. These values leave out spin–orbit coupling, which narrows the ground state's gap by 0.06 eV. DD-RSH-CAM's share of exact exchange falls from 100% at short range to 8% at long range, which is the inverse of the crystal's electronic permittivity, and is half way between at 0.3 Å. Where a band edge is made of d levels whose shell isn't full, DD-RSH-CAM's gap can be far too wide: by 1 to 3 eV in the monoxides from MnO to NiO (Liu et al., 2020, J. Phys.: Condens. Matter 32, 015502). In our tests it is 0.7 eV too wide in TiO₂, whose shell is empty, and in LiCoO₂, whose cobalt has no moment, it is 6.5 eV where HSE06 gives 4.2.", "As the Fermi level rises through the gap, the defect's charge goes from +1 to 0. (+1/0) lies 2.10 eV above the valence-band top and 0.42 eV below the conduction-band bottom. No negative state was found to be stable in the gap (though the crossing (0/−1) lies only 0.03 eV inside the conduction band).", "Counting from the valence-band top, the study from r²SCAN's energies, in HSE06's gap of 2.7 eV, has (+1/0) at 2.16 eV; (0/−1) at 2.67 eV. That puts (+1/0) 0.55 eV and (0/−1) 0.05 eV below HSE06's conduction-band bottom. Not all of that study's levels are settled.", "At a charge of +1, it has 1 P at 2.33 Å and 3 Ir at 2.45 Å, where S had 1 P at 2.18 Å and 3 Ir at 2.41 Å. At a charge of 0, with one unpaired electron and 51% of the atoms' spin on one P, it has 3 Ir at 2.44 Å and 1 P at 2.61 Å, where S had 1 P at 2.18 Å and 3 Ir at 2.41 Å.", "The remaining notes are on the crystal's structure and ground state.", "The crystal lies 14 meV per atom above another structure of this formula, one built by analogy with a form of IrSbS, in space group Pca2_1."]}, "run_times": {"this_property": ["Our DFT code, r²SCAN DFPT permittivity and Born charges with their ground state (12 atoms, 5×5×5 k-mesh, further k-points of its own for the field's response): 12 s on 16 vCPUs (AMD EPYC).", "Our DFT code, RPA@r²SCAN dielectric matrix at one q-point with its ground state (12 atoms, 4 k-points, 759 empty bands, 150 eV screening cutoff): 11 s on 16 vCPUs (Intel Xeon).", "Our DFT code, DD-RSH-CAM single point (12 atoms, 54 k-points): 27 s on 16 vCPUs (Intel Xeon).", "Our DFT code, DD-RSH-CAM's screened stand-in single point with band energies (12 atoms, 54 k-points, bands at 5 k-points): 51 s on 16 vCPUs (AMD EPYC).", "Our DFT code, r²SCAN single point (12 atoms, 54 k-points): 9 s on 4 vCPUs (Intel Xeon).", "Our DFT code, HSE06 single point with band energies (12 atoms, 54 k-points, bands at 5 k-points): 49 s on 16 vCPUs (AMD EPYC).", "Our DFT code, r²SCAN single point with band energies (12 atoms, 5×5×5 k-mesh, bands at 4 k-points): 8 s on 4 vCPUs (Intel Xeon).", "Our DFT code, r²SCAN DFPT Γ-point phonons, permittivity and Born charges with their ground state (12 atoms, 5×5×5 k-mesh, further k-points of its own for the field's response): 25 s on 16 vCPUs (AMD EPYC).", "pydefect, finite-size charge corrections, 12 runs: 2 s each on 4 vCPUs, summing to 24 s.", "Its runs, timed or not, include those on the perfect crystal, and the semilocal search for the defect's structures."]}}